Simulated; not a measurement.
{"formula": "Sc2GeTe", "space_group": "R-3m", "property": "orbital make-up of the electronic states", "method": {"name": "r²SCAN, with Löwdin's projections of the states", "program": "our DFT code", "known_error": "In our tests on 61 crystals, our DFT code and VASP agreed within 0.05 eV on a centre and 1 point on a share nine times in ten, but another choice of orbitals often changes a share by 10 to 60% of itself, and typically moves a centre by 0.1 eV, or by 0.3 for an early metal's d and 0.7 for a metal's p."}, "notes": ["Our DFT code projects the states on free atoms' orbitals, made orthogonal by Löwdin's method, and our own script averages over energy, so counts and shares are approximate.", "A shell's centre is the mean energy of the middle 80% of its filled states, over all its element's atoms, and its marks are the means around their 10% and 90% points. Its count includes its share of the bonds, so a formally empty shell has one too.", "Energies are from the Fermi level, and states are counted down to −17 eV. A shell may have gaps between its marks, so its centre is a mean and needn't be a level. Weight in a distant band can pull a mark far out, and the centre too.", "Densities of states are of both spins, and are converged to about 5%, except beside narrow peaks and in dips. Those at the Fermi level are averaged over about 0.1 eV, so beside a steep edge they take in its tail.", "The rest of the states lies in shells that aren't named, such as most elements' outer s, or in no orbital, as between the atoms. Most metals' empty p shells aren't projected on, so their neighbours' counts and shares take in part of that weight.", "The d shell of Sc is wide enough to take in part of the neighbours' states, so its weight in the filled states and at the Fermi level can be too high.", "These states are calculated without spin–orbit coupling, which would split Te 5p."], "caution": "The crystal's structure or ground state is in some doubt; see the notes after the results.", "values": {"filled_shells": {"Sc 3d": {"electrons_per_atom": 1.8, "centre_eV": -2.09, "lower_mark_eV": -6.3, "upper_mark_eV": -0.7}, "Ge 4s": {"electrons_per_atom": 1.5, "centre_eV": -8.13, "lower_mark_eV": -8.7, "upper_mark_eV": -6.8}, "Ge 4p": {"electrons_per_atom": 3.4, "centre_eV": -1.68, "lower_mark_eV": -3.7, "upper_mark_eV": -0.8}, "Te 5s": {"electrons_per_atom": 1.7, "centre_eV": -11.87, "lower_mark_eV": -12.4, "upper_mark_eV": -10.7}, "Te 5p": {"electrons_per_atom": 4.7, "centre_eV": -3.48, "lower_mark_eV": -4.8, "upper_mark_eV": -1.8}}, "states_at_the_fermi_level_per_eV_per_atom": 0.13, "mean_states_per_eV_per_atom_in_ranges_from_the_fermi_level": {"−1.5 to 0 eV": 0.61, "−0.3 to 0 eV": 0.13, "0 to 0.3 eV": 0.14, "0 to 1.5 eV": 0.44}, "shares_at_the_fermi_level_percent": {"Sc 3d": 66, "Ge 4p": 18, "Te 5p": 12, "the rest": 4}, "states_at_the_fermi_level_per_eV_per_atom_of_its_element": {"Sc 3d": 0.17, "Ge 4s": 0.0, "Ge 4p": 0.095, "Te 5s": 0.0, "Te 5p": 0.064}}, "structure": {"cell": {"a": 4.013, "c": 20.126}, "sites": [["Sc", "6c", 0, 0, 0.2612], ["Ge", "3a", 0, 0, 0], ["Te", "3b", 0, 0, 0.5]], "relaxed_in": "r²SCAN", "starting_structure": "a calculated one from the Alexandria database"}, "ground_state": {"method": "r²SCAN", "program": "our DFT code", "energy_above_hull_meV_per_atom": 20, "magnetic_order": "none"}, "notes_on_the_results": {"notes": ["Within 1.5 eV of the Fermi level the density of states, per eV and atom and averaged over about 0.1 eV, is highest (1.16) at −1.10 eV. It stays above half of that from −1.53 to −0.68 eV, which reaches beyond those 1.5 eV. Within 1.5 eV of the Fermi level it is lowest (0.12) at −0.10 eV.", "The remaining notes are on the crystal's structure and ground state.", "The crystal lies 20 meV per atom above another structure of this formula, one built by analogy with a form of Sc₂CTe, in space group P6_3/mmc."]}, "run_times": {"this_property": ["Our DFT code, r²SCAN single point with density of states (4 atoms, 10×10×10 k-mesh, 19×19×19 k-mesh for the density of states): 13 s on 16 vCPUs (AMD EPYC)."]}}